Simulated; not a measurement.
{"formula": "Sc6As2P3S", "space_group": "C2/m", "property": "optical response and colour of a metal", "method": {"name": "r²SCAN", "program": "dft", "known_error": "In our tests on 21 metals, its reflectance near 633 nm missed the measured one by 4 percentage points in the median, but by 19 to 28 in copper, TiN and AuAl₂, and in an earlier test by 38 in VN."}, "notes": ["The spectrum is that of independent particles, without local fields or spin–orbit coupling. The free electrons' damping isn't calculated, but taken as 0.1 eV. The transitions between bands are smeared by 0.1 eV, and their lifetimes, which would smooth peaks and dips, are left out.", "A reflectance is a flat surface's at normal incidence, and the colour is that of its mirror reflection in daylight. They and ε are means over polarisations. The film is free-standing and has that mean ε, and the sunlight is AM1.5G. The sphere is far smaller than the wavelength, and a value for a range is a mean over photon energy.", "The lowest plasmon is taken as the first energy at which ε₁ rises through zero with an ε₂ under 2, or under 5 if that zero is sharp. The strongest peak of energy loss can lie far higher. Over 8 eV ε₁ often grazes zero, so the plasmon can be many eV wide, and another zero could have counted. Its energy hasn't been tested against measurement."], "values": {"unscreened_plasma_energy_of_free_electrons_eV": 3.48, "least_unscreened_plasma_energy_over_polarisations_eV": 3.4, "polarisation_of_plasmon_and_onset": "none, as they are those of the mean ε", "lowest_plasmon_eV": 17.95, "interband_onset_eV": null, "reflectance_percent": {"450 nm": 38, "550 nm": 39, "633 nm": 38, "650 nm": 38}, "permittivity_at_633_nm": {"ε1": 9.9, "ε2": 11}, "interband_ε2": {"0.5 eV": 1.1, "0.75 eV": 1.9, "1 eV": 3.9, "1.25 eV": 7.7, "1.5 eV": 9.3, "2 eV": 11, "3 eV": 11, "5 eV": 8.8}, "colour_CIELAB": {"L*": 69, "a*": -1, "b*": 1, "C*": 2}, "sunlight_absorbed_by_an_opaque_piece_percent": 61, "daylight_through_a_10_nm_film_percent": 35, "width_of_hyperbolic_range_eV": 0.0, "absorption_of_a_small_sphere_in_water_um2_per_um3": {"400 to 700 nm": 12, "700 to 1350 nm": 5.3}, "mean_interband_ε2_from_800_to_2500_nm": 4.8}, "structure": {"cell": {"a": 16.498, "b": 3.784, "c": 7.583, "beta": 103.33}, "sites": [["Sc", "4i", 0.1648, 0, 0.0875], ["Sc", "4i", 0.1677, 0, 0.5784], ["Sc", "4i", 0.4981, 0, 0.755], ["As", "4i", 0.3343, 0, 0.1686], ["P", "2a", 0, 0, 0], ["P", "4i", 0.334, 0, 0.6657], ["S", "2c", 0, 0, 0.5]], "relaxed_in": "r²SCAN", "starting_structure": "a calculated one from the Alexandria database"}, "ground_state": {"method": "r²SCAN", "program": "dft", "energy_above_hull_meV_per_atom": 6, "magnetic_order": "none"}, "notes_on_the_results": {"notes": ["The free electrons' plasma energy is 3.48 eV (3.5 along b, 3.5 at 29° from c and 3.4 at 15° from a). The mean ε₁ first rises through zero at 0.83 eV, but with an ε₂ of 4.7 that is too damped to count as a plasmon. With such a loss a zero counts only if its width is under a fifth of its energy, and this one's width is 0.21 eV, which depends on the assumed damping. The lowest zero that is sharp, or has little loss, is the plasmon at 17.95 eV.", "Up to 8 eV, the mean ε₂ of the transitions between bands has a local peak of 12 at 2.3 eV. It is already over 1 at 0.3 eV, the lowest energy that is looked at, so no onset is given. A clear window, in which it stays under 1 just above the plasmon, is looked for only where the plasmon lies under 5 eV.", "Between 0.5 and 5 eV, a small sphere of it in water absorbs with its most prominent peak at 0.76 eV, where its cross-section for each volume is 18 μm² per μm³ and ε is −2.9 + 3.9i for the polarisation that absorbs most. By 5 eV that cross-section has risen further, to 52. The sphere's plasmon needs ε₁ near −3.5 and a small ε₂.", "From 5.00 eV to 5.51 eV, ε₁ is negative for one polarisation and positive for another, and that is the widest of several such stretches. But to count as hyperbolic it has to be larger in size than ε₂ in both, and no such range is 0.05 eV wide. Within that stretch it comes nearest at 5.40 eV, where ε is −0.22 + 7.3i at 3° from c and 0.19 + 7.6i nearly perpendicular to the bc plane."]}, "run_times": {"this_property": ["r²SCAN single point with independent-particle optics (12 atoms, 288 k-points, 144-point k-mesh for the optics, 157 bands, k·p interpolation between the k-points): 58 s on 16 vCPUs (AMD EPYC)."]}}